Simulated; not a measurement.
{"film": "amorphous Ga–Zn oxide (Ga:Zn = 5:1)", "defect": "two H in an oxygen vacancy", "method": "Plane-wave PAW DFT in VASP 6.6.1, with the potentials In_d, Ga_d_GW, Zn, O and H, at 450 eV, in a periodic amorphous cell of about 72 metal atoms, made self-consistent at the one k-point (¼, ¼, ¼). Each run begins with a rough one in PBEsol, which in a charged cell gives a BRMIX warning, as it starts from neutral atoms. Every run is a single point at a structure that r²SCAN relaxed in our DFT code, in a cell that a learned potential had quenched. A defect's structure is a minimum from a search about one site. It needn't be the lowest there, nor its charge the stable one. The cell has one defect for about 100 O, and a uniform background cancels any charge. Its O are matched to the perfect film's by the least movement, which also names any vacant site, and a distance from the defect is from the nearest of that site and its H. r²SCAN and LAK are meta-GGAs, and HSE06 is a screened hybrid. A quadrupole coupling, as NMR sees it, is C_Q = eQV_zz/h, where V_zz is the largest principal value in size of the electric field gradient at the nucleus, with the atoms at rest and no spin. η is that tensor's asymmetry, from 0 to 1, and near 1 the sign of C_Q means little. Q is 2.85783 for ²H, −25.58 for ¹⁷O, 772 for ¹¹⁵In, 107 for ⁷¹Ga and 122 for ⁶⁷Zn, in mb (Pyykkö, Mol. Phys. 116, 1328, 2018), the last good to 8%. The cores are frozen, so their polarisation is left out. The atoms described are any H, any hydroxyl's O, the nearest metal to any H on metal and, where electrons are trapped, the nearby metal or pair of metals whose spheres gain most s electrons in r²SCAN. Beside an H, those must also match the metals that hold the electrons in our DFT code. If that leaves no O or no metal, the most changed one is added, which is that within 4 Å whose 1s level the defect moves most, up or down. In, Ga and Zn count as bonded to O within 2.65, 2.35 and 2.5 Å, and to H within 2.45, 2.2 and 2.25, and H to O within 1.3.", "film's_making": "The film is modelled by 8 cubic, periodic and stoichiometric cells of 174 atoms, with no surface and no hydrogen of their own. A learned potential cooled each from a melt, at 10 K/ps from 1,900 to 700 K, at no pressure. r²SCAN relaxed the cells to zero pressure, though a cube keeps a shear stress of about 1 GPa, and aged them: it put a vacancy (neutral, and +2) or a proton at each O, or a hydride beside each metal atom, relaxed, undid that and relaxed again, and kept any form that was over 0.04 eV lower with no O–O or metal–metal bond. A wider search can still find lower ones. A sputtered or ALD film isn't made so, and its structure may differ.", "known_errors": "Against PySCF's r²SCAN with all electrons in 11 small molecules, the gradients at In, Ga and Zn were on average 10 to 12% too small with the usual potentials, and 2 to 4% with semicore ones, which free the next s and p shells. With either they were about 4% too small at O, and 3% too large at H. In four cells of amorphous InGaZnO₄, semicore potentials raised In's by 10%, Ga's by 9% and Zn's by 4%. No value here is corrected for that. In five defects' cells with the usual potentials, a cutoff of 600 eV or four k-points moved an element's in r²SCAN by under 1% on average. No larger cell was tried, and no second code has repeated a film.", "lab_check": "Against seven measured couplings of Zn, Ga and O in crystalline oxides and hydroxides, r²SCAN's median miss was 20%, which misses our bar of 15%, LAK's 20% and HSE06's 18%. r²SCAN's were 20 to 26% too small at three Ga, 43% at the one Zn, and up to 17% too large at three O. With semicore potentials, which we tried afterwards, its median miss was 18%. We found none at In or H, or in a film.", "series": "Quadrupole couplings: pairs of H in oxygen vacancies in amorphous Ga–Zn oxide (Ga:Zn = 5:1)", "cell": {"name": "cell 5, site 133", "atoms_with_no_defect": "Ga60 Zn12 O102", "side_Å": 12.83, "film's_density_g/cm³": 5.2}, "charge": "0", "hydrogen_is": "two H on metals", "metals_about_the_vacant_site_in_the_perfect_film": "Ga2Zn", "atoms_within_4_Å_of_the_defect_or_described_below,_by_their_numbers_in_this_cell,_xyz_in_Å": "the vacant site: 0.94 0.11 -0.36; H 173: 0.00 0.00 0.00; H 174: 1.45 1.22 -1.38; Ga 56: 0.25 1.59 0.01; Ga 4: 1.85 -0.31 -1.96; Zn 69: 0.24 -1.70 0.23; O 116: 1.78 -1.85 -0.90; O 162: -0.57 1.48 1.79; O 159: 2.48 1.39 1.20; O 96: 3.68 0.03 -1.19; O 91: 1.05 3.33 0.08; O 97: 0.06 -0.51 -2.73; O 111: -1.15 1.99 -1.34; Ga 11: -0.71 1.11 -2.95; O 121: -1.65 -2.12 -0.12; O 172: 2.61 0.18 -3.75; Ga 17: 2.89 3.01 0.39; O 155: 0.43 -1.93 2.12; Ga 43: 3.77 0.20 0.64; O 90: 4.03 2.89 -1.12; O 86: 0.31 2.10 -4.14; Ga 20: -2.42 1.52 1.67; Ga 13: 2.06 1.75 -4.61; Ga 46: -3.13 -1.10 -0.45; O 123: 3.42 -1.28 1.63; O 103: -3.37 0.24 0.82; Zn 68: 3.46 -2.53 -0.01; O 150: 3.47 2.81 -4.04; Ga 36: 2.09 -1.70 2.81; Ga 35: 4.05 3.97 -2.65", "nuclei": [{"nucleus": "²H of atom 173", "is": "an H on metal", "neighbours_(and_how_many_O_each_metal_has)": "Ga at 1.61 Å (3 O), Zn at 1.73 Å (3 O); nearest O at 2.39 and 2.66 Å", "C_Q_MHz": {"r²SCAN": 0.1, "LAK": 0.103, "HSE06": 0.103}, "η": {"r²SCAN": 0.04, "LAK": 0.04, "HSE06": 0.04}}, {"nucleus": "²H of atom 174", "is": "an H on metal", "neighbours_(and_how_many_O_each_metal_has)": "Ga at 1.69 Å (4 O), Ga at 1.87 Å (3 O); nearest O at 2.54 and 2.59 Å", "C_Q_MHz": {"r²SCAN": 0.057, "LAK": 0.06, "HSE06": 0.06}, "η": {"r²SCAN": 0.2, "LAK": 0.18, "HSE06": 0.21}}, {"nucleus": "¹⁷O of atom 96", "is": "the most changed O within 4 Å", "neighbours_(and_how_many_O_each_metal_has)": "Ga at 1.84 Å (4 O), Ga at 1.85 Å (5 O), Ga at 2.02 Å (4 O)", "from_the_defect_Å": 2.54, "in_the_perfect_film": "Ga at 1.86 Å (4 O), Ga at 1.90 Å (5 O), Ga at 1.99 Å (5 O)", "moved_from_there_Å": 0.37, "in_the_perfect_film_in_r²SCAN": {"C_Q_MHz": 5.72, "η": 0.28}, "C_Q_MHz": {"r²SCAN": 5.27, "LAK": 5.02, "HSE06": 5.41}, "η": {"r²SCAN": 0.15, "LAK": 0.16, "HSE06": 0.15}}, {"nucleus": "⁷¹Ga of atom 56", "is": "the nearest metal to an H on metal", "neighbours": "O at 1.92, 1.96 and 1.99 Å; H at 1.61 and 1.87 Å; nearest metal Ga at 3.02 Å", "from_the_defect_Å": 1.61, "in_the_perfect_film": "O at 1.81, 1.88, 1.89 and 1.96 Å; nearest metal Ga at 3.03 Å", "moved_from_there_Å": 0.15, "in_the_perfect_film_in_r²SCAN": {"C_Q_MHz": -19.0, "η": 0.81}, "C_Q_MHz": {"r²SCAN": -27.1, "LAK": -27.4, "HSE06": -28.0}, "η": {"r²SCAN": 0.8, "LAK": 0.8, "HSE06": 0.78}}, {"nucleus": "⁷¹Ga of atom 4", "is": "the nearest metal to an H on metal", "neighbours": "O at 1.87, 1.95, 2.00 and 2.02 Å; H at 1.69 Å; nearest metal Ga at 2.99 Å", "from_the_defect_Å": 1.69, "in_the_perfect_film": "O at 1.88, 1.91, 1.92, 1.99 and 2.04 Å; nearest metal Zn at 2.75 Å", "moved_from_there_Å": 0.65, "in_the_perfect_film_in_r²SCAN": {"C_Q_MHz": 14.0, "η": 0.58}, "C_Q_MHz": {"r²SCAN": 17.7, "LAK": 17.8, "HSE06": 18.1}, "η": {"r²SCAN": 0.71, "LAK": 0.72, "HSE06": 0.71}}], "other_atoms_within_4_Å": {"columns": "the atom (and its neighbours), its distance from the defect in Å, C_Q in MHz in the perfect film in r²SCAN, the same here in r²SCAN, LAK and HSE06, and η here in r²SCAN", "rows": ["Zn 69 (3 O and 1 H, was 4 O) 1.73 18.0 24.4 24.6 24.9 0.59", "O 116 (GaZn2, was Ga2Zn2) 2.20 -3.16 4.36 4.11 4.52 0.34", "O 162 (Ga3) 2.39 5.85 6.23 5.88 6.40 0.12", "O 159 (Ga2Zn) 2.53 3.60 -2.17 -2.04 -2.26 0.80", "O 91 (Ga3) 2.59 6.08 6.29 5.85 6.52 0.28", "O 97 (Ga2Zn) 2.60 4.80 4.65 4.40 4.73 0.50", "O 111 (Ga3) 2.66 5.84 5.93 5.51 6.18 0.33", "Ga 11 (4 O) 2.67 17.5 17.4 17.4 18.0 0.43", "O 121 (Ga2Zn) 2.69 5.73 5.40 4.96 5.63 0.28", "O 172 (Ga3) 2.84 4.49 6.07 5.83 6.22 0.57", "Ga 17 (4 O) 2.90 -24.5 -21.7 -21.6 -22.6 0.63", "O 155 (GaZn2) 2.90 5.00 5.21 4.80 5.39 0.46", "Ga 43 (4 O) 3.00 19.1 14.1 14.0 14.6 0.87", "O 90 (Ga3) 3.08 5.57 6.48 6.11 6.67 0.12", "O 86 (Ga3) 3.11 4.39 4.27 4.02 4.38 0.42", "Ga 20 (4 O) 3.31 -13.8 -13.5 -13.4 -13.9 0.58", "Ga 13 (4 O) 3.33 -19.3 21.5 21.4 22.1 0.68", "Ga 46 (4 O) 3.34 22.7 22.8 22.9 23.8 0.56", "O 123 (Ga2Zn) 3.47 -5.32 -5.50 -5.23 -5.70 0.67", "O 103 (Ga3) 3.47 4.82 4.88 4.53 5.07 0.60", "Zn 68 (4 O) 3.66 -26.0 -13.7 -14.0 -14.3 0.96", "O 150 (Ga3) 3.70 4.22 5.73 5.37 5.94 0.49", "Ga 36 (4 O) 3.82 9.8 -12.5 -12.6 -13.2 0.60", "Ga 35 (5 O) 3.99 20.1 -16.1 16.2 -16.6 1.00"]}, "run_times": ["r²SCAN ground state, with core levels and field gradients, in VASP, 2 runs (174 to 175 atoms): 496 to 658 s each on 16 vCPUs (AMD EPYC, Intel Xeon).", "LAK ground state, with core levels and field gradients, in VASP (175 atoms): 865 s on 16 vCPUs (Intel Xeon).", "HSE06 ground state, with core levels and field gradients, in VASP (175 atoms): 4,094 s on 16 vCPUs (AMD EPYC)."]}